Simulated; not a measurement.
{"formula": "LuNbO4", "space_group": "I4_1/a", "property": "point defect", "of": {"defect": "interstitial Nb"}, "method": {"name": "r²SCAN supercell at one k-point, searched from several starting structures in PBEsol, relaxed in VASP, given its energies by single points in our DFT code, corrected for its size, and set against HSE06's band edges", "program": "VASP 6.6.1 for the supercells' structures, with our DFT code for their energies, our DFT code for the band edges and the permittivity, and pydefect 0.10.1 for the correction", "known_error": "This sort of defect wasn't checked systematically, but donors' levels deeper than 0.1 eV were 0.4 eV from measured ones on average, and anion vacancies' 0.6 eV; formation energies were 0.5 eV off for Schottky and Frenkel pairs, nearly all in halides, and a like calculation of neutral oxygen vacancies was 0.8 eV off. All those tests but the oxygen vacancies' had VASP's energies for the supercells, and not our DFT code's. The cells weren't relaxed again in our DFT code, which would usually change the energies only slightly. A capture's relaxation and emission peak are more sensitive to that."}, "notes": ["Charges from +5 to −1 were calculated, in a supercell of 60 atoms whose images lie 9.8 Å apart. There, at one mean-value k-point, away from Γ, VASP relaxed 19 defect structures with PBEsol, and then, with r²SCAN, the best at each charge that the defect held. A relaxation stops, often at its first step in the second functional, once it is predicted to gain under 4 meV more in the first or 8 meV in the second, and that gain is counted. One that runs out of steps may have up to 50 meV left. The size correction (after Kumagai and Oba) uses a static permittivity of 15 to 23 by axis.", "The remaining notes are on the crystal's structure and ground state.", "In a wide-gap oxide of Ti, V, Nb, Ta, Mo or W, the gap in r²SCAN is typically 0 to 15% below the measured edge of absorption, by our tests."], "caution": "Some of these results are doubtful; see the notes after them.", "structure": {"origin_choice": 2, "cell": {"a": 5.134, "c": 10.816}, "sites": [["Lu", "4a", 0, 0.25, 0.125], ["Nb", "4b", 0, 0.25, 0.625], ["O", "16f", 0.1828, 0.0024, 0.2845]], "relaxed_in": "r²SCAN", "starting_structure": "a guess, made by putting other elements into another crystal's structure, and relaxing or resizing it with learned potentials"}, "values": {"host_band_gap_eV": 5.35, "stable_charges": [5, 4, 2, 1, 0, -1], "further_charges_may_be_stable": true, "transition_levels": [{"charges": "+5/+4", "above_valence_band_eV": 3.14, "below_conduction_band_eV": 2.21}, {"charges": "+4/+2", "above_valence_band_eV": 3.25, "below_conduction_band_eV": 2.1}, {"charges": "+2/+1", "above_valence_band_eV": 3.48, "below_conduction_band_eV": 1.87}, {"charges": "+1/0", "above_valence_band_eV": 4.22, "below_conduction_band_eV": 1.13}, {"charges": "0/-1", "above_valence_band_eV": 4.58, "below_conduction_band_eV": 0.77}], "formation_energy_with_fermi_level_at_valence_band_top_eV": {"+5": -13.72, "+4": -10.59, "+3": -7.26, "+2": -4.09, "+1": -0.6, "0": 3.61, "-1": 8.19}, "formation_energy_with_fermi_level_in_mid_gap_eV": -0.35, "growth_for_these_energies": {"favours_the_defect": "most", "chemical_potentials_from_elements_at_0_K_eV": {"Nb": -0.14}, "in_equilibrium_with": ["solid Lu₂O₃ from the Materials Project", "solid NbO from the Materials Project"]}, "opposite_growth": {"chemical_potentials_from_elements_at_0_K_eV": {"Nb": -8.14}, "in_equilibrium_with": ["O₂ gas at 1000 K and 1 bar", "solid Lu₂O₃ from the Materials Project"], "adds_to_formation_energy_eV": 8.01}, "unpaired_electrons": {"+5": 0, "+4": 1, "+2": 1, "+1": 0, "0": 1, "-1": 0}, "capture_of_a_carrier": {"charge_before": 4, "captures": "hole", "zero_phonon_line_eV": 3.14, "relaxation_energy_eV": 1.2, "mean_phonon_energy_meV": 60, "huang_rhys_factor": null, "classical_barrier_to_nonradiative_capture_eV": null, "emission_peak_if_radiative_eV": 1.94, "emission_width_at_300_K_eV": 0.69}}, "ground_state": {"method": "r²SCAN", "program": "our DFT code", "energy_above_hull_meV_per_atom": 0, "magnetic_order": "none"}, "notes_on_the_results": {"notes": ["Aligned by the mean electrostatic potential, HSE06's valence-band top lies 0.72 eV below r²SCAN's, and its conduction-band bottom 0.46 eV above r²SCAN's, whose gap is 4.16 eV with the supercell's settings. Unless it is said below, a deep level stays put while those edges move, so its depth changes by that edge's shift.", "The formation energies and levels are from single points in our DFT code with r²SCAN, at the same k-point, on the structures that VASP relaxed: the perfect cell's and the defect's at charges of +5, +4, +3, +2, +1, 0 and −1. The elements' energies are our DFT code's too, as the chemical potentials are. The structures, the spins, the orbitals that decide which states count and the relaxation that follows a capture are VASP's. So are r²SCAN's own gap and band edges above, and the energy by which the perfect crystal traps a carrier, which therefore compares only roughly with the energies here.", "The level (+4/+2) takes more than one electron at once, but there the charge +3 lies 0.08 eV higher, so near that a negative U isn't shown.", "At a charge of +2, with one unpaired electron and 78% of the atoms' spin on two Nb, it has 6 O at 2.01 to 2.15 Å. At a charge of +4, with one unpaired electron and 81% of the atoms' spin on two Nb, it has 6 O at 1.89 to 2.26 Å, and one Nb atom has moved 1.3 Å away from it. At a charge of +1, it has 6 O at 2.04 to 2.23 Å. At a charge of +5, it has 6 O at 1.86 to 2.13 Å, and one Nb atom has moved 1.4 Å away from it. At a charge of 0, with one unpaired electron and 86% of the atoms' spin on three Nb, it has 6 O at 2.13 to 2.20 Å and 1 Nb at 2.56 Å.", "From its element at 0 K, whatever else that would form, it costs 0.13 eV less.", "At a charge of +4 the defect can capture a hole from the valence-band top, which frees 3.14 eV. The atoms then move, by 9.2 amu^½ Å in mass-weighted distance, and give 1.20 eV to phonons, so the emission peaks at 1.94 eV. Of that relaxation, 0.46 eV is the correction for the cell's size, mostly for the ions' polarisation beyond it. The motion and its forces are only those within the cell. By the forces that set off that motion, the phonons' mean energy is 60 meV. That makes the band 0.63 eV wide at half its height in the cold, and 0.69 eV at 300 K. The classical barrier to capture and the Huang–Rhys factor are too sensitive to the small forces that were left on the initial structure to be given. Any error in HSE06's gap passes into these energies. Stiff modes rule the phonons' mean energy, and far softer ones the atoms' motion, so a Huang–Rhys factor made from that energy couldn't be trusted. This isn't the light of a transition within Nb's own d or f shells, which wasn't calculated. The hole is taken from its band's edge, though by this method it first traps itself in this crystal, by 0.35 eV, which would lower the zero-phonon line by as much. In our tests in GaN, this method's emission peaks were 0.15 to 0.9 eV too low.", "Where Nb has a partly filled d or f shell, its levels are less sure, since r²SCAN misplaces such a shell. At a charge of +5 the correction for the cell's size is 2.8 eV. It takes the charge as a point, and hasn't been tested here at so high a charge, so what rests on that state is less sure than usual.", "O₂ is taken as no richer than at 1000 K and 1 bar, and all else is at 0 K. With the Fermi level less than 2.74 eV above the valence-band top its energy is below zero, so it would form until it had pushed the Fermi level back.", "The size correction reaches 2.8 eV, so the energy at a charge of +5 and +4 is less sure. By this method, the last electron at a charge of −1 is bound hardly more deeply, if at all, than one that traps itself in the perfect crystal, which gains 0.67 eV with its self-interaction avoided. So it may belong or pass to the host, and that charge may not be stable. Its structure at a charge of −1 isn't described here, and may differ by bonds that are broken or made. Each charge's spin was chosen at a k-point that splits degenerate levels, and in PBEsol unless another came close there, so a higher one may be the true one. Only its likeliest places were calculated, so a lower one may have been missed. Only the nearest neighbours are listed, so longer bonds may be left out. In such a compound of Nb, HSE06's gap may be too wide as well as too narrow, and the levels' depths err with it. The edges' error also passes into the formation energies of charged states, and of those with a shallow or localised carrier.", "Another form of this crystal is 2 meV per atom lower, so this one may be unstable to a distortion that this supercell can't hold."]}, "run_times": {"this_property": ["Our DFT code, r²SCAN single point (12 atoms, 75 k-points): 7 s on 4 vCPUs (AMD EPYC).", "Our DFT code, HSE06 single point with band energies (12 atoms, 32 k-points, bands at 2 k-points): 26 s on 16 vCPUs (AMD EPYC).", "Our DFT code, r²SCAN single point with band energies (12 atoms, 128 k-points, bands at 4 k-points): 8 s on 4 vCPUs (AMD EPYC).", "Our DFT code, r²SCAN DFPT Γ-point phonons, permittivity and Born charges with their ground state (12 atoms, 75 k-points, further k-points of its own for the field's response): 24 s on 16 vCPUs (AMD EPYC).", "pydefect, finite-size charge corrections, 25 runs: 2 to 3 s each on 4 vCPUs (AMD EPYC), summing to 63 s.", "Our DFT code, r²SCAN single point, 8 runs (1 k-point): from 16 s (61 atoms, charged cell) to 36 s (61 atoms, spin-polarised, charged cell) on 4 vCPUs (Intel Xeon), summing to 3.1 min.", "Its runs, timed or not, include those on the perfect crystal, and any on an element, but not those behind its hull of competing phases."]}}